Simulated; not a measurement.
{"formula": "MoAlB", "space_group": "Cmcm", "property": "electric field gradients and quadrupole couplings", "method": {"name": "r²SCAN", "program": "dft", "known_error": "In our tests on 74 crystals, 83 quadrupole couplings of various elements lay typically 10% from the measured ones, and within 25% four times in five, though small ones can be far off."}, "notes": ["The gradients are for atoms at rest. Vzz is the tensor's principal value of largest size. A coupling is the size of eQVzz/h, for the isotope's tabulated quadrupole moment Q (Stone, IAEA, INDC(NDS)-0833, 2021)."], "caution": "Some of these results are doubtful; see the notes after them.", "structure": {"cell": {"a": 3.204, "b": 13.965, "c": 3.098}, "sites": [["Mo", "4c", 0, 0.0893, 0.25], ["Al", "4c", 0, 0.3013, 0.25], ["B", "4c", 0, 0.4664, 0.25]], "relaxed_in": "r²SCAN", "starting_structure": "a measured one from the Crystallography Open Database"}, "values": {"sites": {"Mo": {"Vzz_1e21_V_per_m2": 2.64, "asymmetry": 0.47, "isotope": "95Mo", "quadrupole_coupling_size_MHz": 1.4, "highest_NQR_line_MHz": 0.405}, "Al": {"Vzz_1e21_V_per_m2": -1.21, "asymmetry": 0.54, "Vzz_axis": "along b (towards a neighbouring B)", "isotope": "27Al", "quadrupole_coupling_size_MHz": 4.28, "highest_NQR_line_MHz": 1.22}, "B": {"Vzz_1e21_V_per_m2": 0.32, "asymmetry": 0.62, "isotope": "11B", "quadrupole_coupling_size_MHz": 0.313, "highest_NQR_line_MHz": 0.166}}}, "ground_state": {"method": "r²SCAN", "program": "dft", "energy_above_hull_meV_per_atom": 0, "magnetic_order": "none"}, "notes_on_the_results": {"notes": ["By Löwdin's projections, Al's p orbital along the axis of Vzz holds 0.75 electrons, and the two across it 0.70 each on average. These counts move charge from anions to cations, so they compare only between sites with like neighbours, and to about 0.03 electron. So small an imbalance says little about the gradient.", "At Mo and B, a coarser mesh of k-points may change the gradient by up to a quarter, or by 0.04 × 10²¹ V/m² where it is small."]}, "run_times": {"this_property": ["r²SCAN single point with electric field gradients (6 atoms, 5,760 k-points): 9 s on 16 vCPUs (Intel Xeon).", "r²SCAN single point with electric field gradients (6 atoms, 2,700 k-points): 8 s on 4 vCPUs (AMD EPYC).", "r²SCAN single point (6 atoms, 1,200 k-points): 6 s on 4 vCPUs (AMD EPYC).", "Together these used 3.3 vCPU-minutes."]}}